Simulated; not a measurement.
{"formula": "C14H10ClN3O4", "space_group": "P-1", "property": "spin–orbit splittings at the band edges", "method": {"name": "r²SCAN with spin–orbit coupling", "program": "dft", "known_error": "In our tests on 11 semiconductors with no atom heavier than tellurium, r²SCAN's split-off energies were typically 5% under the measured ones (in Carrier and Wei, arXiv:cond-mat/0403409), while its gaps are usually too narrow, and its spin splittings have had only one test against measurement (Sakano et al., arXiv:1205.3005)."}, "notes": ["The bands, and so the gap, were made self-consistent with spin–orbit coupling, with no atom moved.", "The crystal has an inversion, which with time reversal keeps every level twofold, so no band's spins are split.", "Coordinates of k are in the reciprocal axes of the conventional cell."], "caution": "The crystal's structure or ground state is in some doubt; see the notes after the results.", "structure": {"cell": {"a": 7.058, "b": 8.017, "c": 11.879, "alpha": 90, "beta": 105.76, "gamma": 102.38}, "sites": [["C", "2i", 0.0074, 0.2516, 0.0061], ["C", "2i", 0.0034, 0.3558, 0.1956], ["C", "2i", 0.0973, 0.2812, 0.1267], ["C", "2i", 0.1455, 0.8458, 0.5661], ["C", "2i", 0.1788, 0.5992, 0.8552], ["C", "2i", 0.1747, 0.6998, 0.044], ["C", "2i", 0.1948, 0.0227, 0.7462], ["C", "2i", 0.214, 0.7591, 0.4901], ["C", "2i", 0.2562, 0.1134, 0.9556], ["C", "2i", 0.2677, 0.6258, 0.9753], ["C", "2i", 0.2808, 0.9369, 0.6667], ["C", "2i", 0.4198, 0.7664, 0.5164], ["C", "2i", 0.4417, 0.1416, 0.3858], ["C", "2i", 0.4874, 0.9446, 0.6894], ["H", "2i", -0.014, 0.8418, 0.5482], ["H", "2i", 0.0146, 0.1661, 0.8414], ["H", "2i", 0.0745, 0.3807, 0.2888], ["H", "2i", 0.1105, 0.6878, 0.4123], ["H", "2i", 0.2411, 0.2499, 0.166], ["H", "2i", 0.2417, 0.7162, 0.1381], ["H", "2i", 0.2817, 0.1335, 0.3702], ["H", "2i", 0.4076, 0.5876, 0.0157], ["H", "2i", 0.4287, 0.9923, 0.8892], ["H", "2i", 0.4052, -0.018, 0.2349], ["O", "2i", 0.032, 0.064, 0.7092], ["O", "2i", 0.3343, 0.349, 0.5275], ["O", "2i", 0.3651, 0.1093, 0.0554], ["O", "2i", 0.3863, 0.6371, 0.3364], ["N", "2i", 0.0894, 0.1784, 0.9287], ["N", "2i", 0.3064, 0.0476, 0.8612], ["N", "2i", 0.4955, 0.6784, 0.4362], ["Cl", "2i", 0.2957, 0.5067, 0.7684]], "relaxed_in": "r²SCAN+rVV10", "starting_structure": "a measured one from the Crystallography Open Database"}, "values": {"r²SCAN_gap_without_the_coupling_eV": 1.53, "r²SCAN_gap_with_the_coupling_eV": 1.53, "valence_top_at": "zone-boundary point k = (0.5, 0, 0)", "conduction_bottom_at": "zone-boundary point k = (0.5, 0, 0)", "valence_spin_splitting_meV": 0, "valence_spin_splitting_coefficient_α_eV_Å": 0, "conduction_spin_splitting_meV": 0, "conduction_spin_splitting_coefficient_α_eV_Å": 0}, "ground_state": {"method": "r²SCAN+rVV10", "program": "dft", "energy_above_hull_meV_per_atom": 328, "magnetic_order": "none"}, "notes_on_the_results": {"notes": ["Without the coupling, neither edge is a threefold level that lies clear of the other bands, so no split-off energy is given.", "The remaining notes are on the crystal's structure and ground state.", "Its volume ends 7% smaller than in the measured structure from which it began. The calculation leaves out thermal and zero-point expansion.", "In our tests on crystals of molecules, so narrow a gap in r²SCAN+rVV10 was typically 25 to 40% narrower than HSE06's, which may itself be too narrow."]}, "run_times": {"this_property": ["r²SCAN single point, 2 runs (64 atoms): 13 s (18 k-points) and 38 s (72 k-points) on 16 vCPUs (Intel Xeon).", "r²SCAN single point with band energies, 2 runs (64 atoms, 18 k-points): 16 s (bands at 38 k-points) and 65 s (bands at 95 k-points) on 16 vCPUs (Intel Xeon).", "r²SCAN+SOC single point with band energies (64 atoms, 18 k-points, with a search for the band edges over many further k-points): 48 s on 16 vCPUs (Intel Xeon).", "Together these used 48 vCPU-minutes."]}}